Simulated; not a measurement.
{"formula": "Ba3SrMg2Te2O12", "space_group": "R3m", "property": "Bader charges", "method": {"name": "r²SCAN, with Bader's analysis of the density", "program": "our DFT code", "known_error": "In our tests on over 100 crystals, our DFT code's and VASP's mean charges of an element differed by 0.01 e in the median, and by about 0.3 e at most, in perchlorates, where our DFT code's match a calculation with all the electrons."}, "notes": ["A Bader charge is not an oxidation state: in a salt it's usually smaller, and in an alloy it also counts how the atoms share the space.", "Our own script averages the atoms' charges, and gives any maximum of the density on a bond between two like atoms of a non-metal or metalloid to those atoms.", "The values leave out spin–orbit coupling.", "The remaining notes are on the crystal's structure and ground state.", "The gap in r²SCAN is typically 20 to 30% too narrow, by our tests."], "values": {"mean_charges_e": {"Ba": 1.58, "Sr": 1.65, "Mg": 1.78, "Te": 3.42, "O": -1.4}, "mean_basin_volumes_Å3": {"Ba": 20.9, "Sr": 16.5, "Mg": 4.7, "Te": 8.2, "O": 13.3}}, "structure": {"cell": {"a": 5.719, "c": 27.992}, "sites": [["Ba", "3a", 0, 0, 0], ["Ba", "3a", 0, 0, 0.2495], ["Ba", "3a", 0, 0, 0.4992], ["Sr", "3a", 0, 0, 0.7498], ["Mg", "3a", 0, 0, 0.1242], ["Mg", "3a", 0, 0, 0.6251], ["Te", "3a", 0, 0, 0.3753], ["Te", "3a", 0, 0, 0.8739], ["O", "9b", 0.1579, 0.8421, 0.8335], ["O", "9b", 0.1608, 0.8392, 0.336], ["O", "9b", 0.1739, 0.8261, 0.0815], ["O", "9b", 0.1741, 0.8259, 0.5807]], "relaxed_in": "r²SCAN", "starting_structure": "a calculated one from the Materials Project"}, "ground_state": {"method": "r²SCAN", "program": "our DFT code", "energy_above_hull_meV_per_atom": 5, "magnetic_order": "none"}, "run_times": {"this_property": ["Our DFT code, r²SCAN single point with Bader charges (20 atoms, 196 k-points): 32 s on 4 vCPUs (AMD EPYC)."]}}